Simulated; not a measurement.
{"step": "HCl* + O* → OH* + Cl*", "face": "Al₃Sc(111)", "about": "Part of a network of reactions for the thermal atomic layer deposition of Al3Sc on itself. The slab was cut from the crystal at rev-vdW-DF2's lattice (a = 4.094 Å), and is 7.3 Å thick, with its lowest 50% of atoms held and Al and Sc outermost. In rev-vdW-DF2 it had the lowest surface energy of 9 endings of 5 low-index faces that aren't polar, each in its smallest cell, at chemical potentials midway between those of the film's equilibria with its two neighbouring solids. In rev-vdW-DF2's tests of this slab with Cl, CO and an adatom, a finer k-mesh than the energies' moved an energy of adsorption by up to 0.03 eV (2.3%), a wider cell (where the site was the same) by 0.04 eV (2.8%), and more held layers by 0.11 eV (7.6%), where the percentages are of those energies' mean size.", "method": "Plane-wave PAW DFT in our DFT code. rev-vdW-DF2 made the structures and vibrations, from starts that learned potentials proposed, and r²SCAN+rVV10, optB88-vdW and RPBE are single points on those structures. optB88-vdW is close kin to rev-vdW-DF2, so their agreement shows little, and RPBE has no dispersion, so it binds large fragments too weakly. A star marks what is adsorbed. Each fragment is alone in its cell on a clean face, where a film that grows is crowded and rough. Energies are electronic, with no zero-point energy unless they say so. The slab is Al48Sc16, with its lowest 32 atoms held, in a cell of 1.16 nm² by 25 Å, with a dipole correction. Its k-mesh is 2×2 shifted for structures and 3×3 shifted for energies, which are extrapolated from a Gaussian smearing of 0.2 eV. Each energy had a search for lower electronic states. rev-vdW-DF2's also tested for a magnet, and the other methods have spin only where it found one. Wavenumbers are with the slab held still, so by the reduced mass the stretch of a bond to one of its atoms is too low, by up to about half where that atom is much the lighter. Reactants and products are each at their lowest found, and apart, from runs that aren't among those timed here. Atoms count as bonded within 1.22 times the sum of their covalent radii plus 0.1 Å, and hollows of different stacking aren't told apart.", "search": "The learned potential PET-MAD began 18 scans and 40 guesses with the bonds half made, and refined the lowest, which it also tried at 24 other places. Another learned potential climbed from 32 copies of the lowest tops. DFT tried 2 of the lowest paths, and a lower one may exist. Moves between sites and conformers are taken to be faster than the step. One calculator jumped between all these structures, which is the likely cause of any warning on its trajectory's energy.", "known_errors": ["Against 15 barriers of small molecules on Ru, Rh, Ir and NiAl, derived from measurements (three are those of functionals that match molecular beams, one of them RPBE), the mean absolute error was 0.41 eV (46% of the mean size) in rev-vdW-DF2, 0.50 (55%) in r²SCAN+rVV10, 0.35 (39%) in optB88-vdW and 0.16 (18%) in RPBE. On average rev-vdW-DF2 put the 7 from the gas 0.56 eV (77%) too low, the 5 splittings on the surface 0.29 eV (31%) too low and the 3 recombinations 0.28 eV (22%) too high. In rev-vdW-DF2, 29 differences between them of over 0.2 eV (0.87 on average) were 58% off, and 86% had the right sign. So rev-vdW-DF2 missed our pass mark (0.2 eV and 25%, with differences under 50% off and 85% right in sign). RPBE met it. Trends between faces are barely tested. No measured case had a halogen, a precursor or a large ligand, or was on Mo or a silicide.", "A random 162 steps were searched again on PET-MAD alone, about three times as hard and from another seed. In rev-vdW-DF2 its top was over 0.1 eV lower (about 14% of a typical barrier) in 24, and that much higher in 11. Only 10 of the lower ones were converged saddles that lead to the products, and those were at most 0.5 eV lower.", "As a test of the program alone, VASP made r²SCAN+rVV10 single points on the same structures for 1099 steps of smaller fragments without spin. Its barriers differed from our DFT code's by a mean 0.004 eV (0.6% of their mean size), and by at most 0.03."], "outcome": "The top is a saddle that was converged on DFT's forces, with a negative curvature along its mode. DFT relaxations from its two sides gave the structures before and after it. Those could stop at 0.05 eV/Å, so either may be a shelf and no true minimum.", "top_above_the_reactants_eV": {"rev-vdW-DF2": 0.13, "r²SCAN+rVV10": 0.15, "optB88-vdW": 0.16, "RPBE": 0.16, "range": "0.03 eV, 20% of their mean size (0.03 eV without RPBE)"}, "reaction_energy_eV": {"rev-vdW-DF2": -0.7, "r²SCAN+rVV10": -0.75, "optB88-vdW": -0.66, "RPBE": -0.59, "range": "0.16 eV, 24% of their mean size (0.09 eV without RPBE)", "signs": "agree"}, "rates": {"about": "By transition-state theory, at kT/h over the highest in free energy of the top and the two sides, with no tunnelling, diffusion or count of equivalent paths. Where two fragments meet, a constant is per site, and is to be multiplied by both coverages. The adsorbate's atoms vibrate harmonically on a rigid slab, with imaginary modes and those under 50 cm⁻¹ raised to that, which understates the entropy of what is loosely bound.", "°C": [200, 300, 400], "forward": {"rev-vdW-DF2_zero_point_change_to_the_top_eV": -0.01, "rev-vdW-DF2_prefactor_over_the_top_at_300_°C_per_s": "2.2e+11", "log10_rate_constant_per_s": {"rev-vdW-DF2": [10.2, 10.3, 10.4], "r²SCAN+rVV10": [10.0, 10.2, 10.3], "optB88-vdW": [9.9, 10.1, 10.2], "RPBE": [9.8, 10.1, 10.2], "range": [0.4, 0.2, 0.2], "range_without_RPBE": [0.3, 0.2, 0.2]}}, "backward": {"rev-vdW-DF2_zero_point_change_to_the_top_eV": -0.11, "rev-vdW-DF2_prefactor_over_the_top_at_300_°C_per_s": "4.3e+12", "log10_rate_constant_per_s": {"rev-vdW-DF2": [5.0, 6.3, 7.3], "r²SCAN+rVV10": [4.2, 5.7, 6.7], "optB88-vdW": [5.2, 6.5, 7.4], "RPBE": [5.8, 7.0, 7.9], "range": [1.6, 1.3, 1.2], "range_without_RPBE": [1.0, 0.8, 0.7]}}}, "in_rev-vdW-DF2": {"apart": {"HCl*": "Cl to 1 Sc", "O*": "O to 2 Al and 1 Sc", "Cl*": "Cl to 1 Al and 1 Sc", "OH*": "O to 2 Al and 1 Sc"}, "along_the_path": {"before": {"eV_against_the_top_on_the_structures_mesh": -0.08, "parting_Cl1–H2_Å": 1.32, "forming_H2–O3_Å": 1.79, "bonded": "O to 2 Al and 1 Sc"}, "top": {"eV_against_the_top_on_the_structures_mesh": 0.0, "parting_Cl1–H2_Å": 1.41, "forming_H2–O3_Å": 1.51, "bonded": "O to 2 Al and 1 Sc"}, "after": {"eV_against_the_top_on_the_structures_mesh": -0.85, "parting_Cl1–H2_Å": 2.98, "forming_H2–O3_Å": 0.98, "bonded": "Cl to 1 Al and 1 Sc; O to 2 Al and 1 Sc"}}, "at_the_top": {"bonds_to_the_slab_Å": {"O3–Al(s)": [1.89, 1.9], "O3–Sc(s)": [2.12]}, "own_bonds_Å": {"Cl1–H2": 1.41}, "bader_charge_e": -1.7, "bader_charges_e": {"Cl1": -0.51, "H2": 0.42, "O3": -1.61}, "work_function_eV": {"clean": 4.43, "with_it": 4.52}, "d_band_centre_of_the_bonded_atoms_when_clean_eV": 1.95, "largest_move_of_a_slab_atom_Å": 0.22, "wavenumbers_cm-1": "144i 46 66 293 346 388 793 879 1433", "structure_Å": "Cl1 0.00 0.00 2.57; H2 -0.71 1.05 1.96; O3 -1.23 2.01 0.91; Sc(s) -1.31 3.89 -0.06; Al(s) -2.78 1.36 0.04; Al(s) 0.23 1.52 -0.20"}}, "run_times": ["a search for a fragment's poses with the learned potential PET-MAD (66 atoms): 137 s on 16 vCPUs (Intel Xeon).", "a search for a step's saddles with the learned potential PET-MAD (67 atoms): 730 s on 16 vCPUs (AMD EPYC).", "rev-vdW-DF2 search for a saddle and its ends in our DFT code, with the learned potential PET-MAD choosing the steps, 2 runs (67 atoms): 143 to 518 s each on 16 vCPUs (AMD EPYC).", "rev-vdW-DF2 relaxation of a slab in our DFT code (64 atoms): 17 s on 16 vCPUs (AMD EPYC).", "rev-vdW-DF2 single point on a slab in our DFT code, with a search for lower electronic states, 3 runs (64 to 67 atoms): 14 to 137 s each on 16 vCPUs (AMD EPYC).", "r²SCAN+rVV10 single point on a slab in our DFT code, with a search for lower electronic states, 2 runs (64 to 67 atoms): 59 to 83 s each on 16 vCPUs (AMD EPYC).", "optB88-vdW single point on a slab in our DFT code, with a search for lower electronic states, 2 runs (64 to 67 atoms): 22 to 23 s each on 16 vCPUs (AMD EPYC).", "RPBE single point on a slab in our DFT code, with a search for lower electronic states, 2 runs (64 to 67 atoms): 12 to 21 s each on 16 vCPUs (AMD EPYC).", "searches for saddles and their ends with a learned potential, and not DFT (67 atoms): 26 s on one shared H100.", "rev-vdW-DF2 force constants of an adsorbate by finite differences in our DFT code (67 atoms): 131 s on 16 vCPUs (AMD EPYC)."]}